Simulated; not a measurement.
{"series": "cyclo[CH2CHCHCH2CHCHCHCH]*, on the clean faces of conductors", "what_changes": "the face", "about": "These values are gathered from the members' own records, and the series may have further members that aren't given here. A pair of members is compared in the methods that have both. The methods disagree on it if two put it in opposite orders, each by more than any stated margin, and it's otherwise too close to tell if one is within that margin. Signs are counted likewise. A percentage is null where the mean size is within the margin. Agreement between methods doesn't show that they're right.", "quantities": [{"quantity": "the energy of cyclo[CH2CHCHCH2CHCHCHCH](g) → cyclo[CH2CHCHCH2CHCHCHCH]*, in eV", "methods_and_checks": ["Plane-wave PAW DFT. rev-vdW-DF2 made the structures and vibrations, from starts that learned potentials proposed, and r²SCAN+rVV10, optB88-vdW and RPBE are single points on those structures. optB88-vdW is close kin to rev-vdW-DF2, so their agreement shows little, and RPBE has no dispersion, so it binds large fragments too weakly. A star marks what is adsorbed. Each fragment is alone in its cell on a clean face, where a film that grows is crowded and rough. Energies are electronic, with no zero-point energy unless they say so. Against 9 binding energies of H, O and small molecules on Ru, Rh and Ir, derived from measurements, the mean absolute error was 0.33 eV (29% of the mean size) in rev-vdW-DF2, 0.49 (43%) in r²SCAN+rVV10, 0.33 (29%) in optB88-vdW and 0.29 (25%) in RPBE. In rev-vdW-DF2, all of them were too strong. RPBE's error is mostly that of NH₃ and two alkanes, which it binds too weakly or not at all. In rev-vdW-DF2, 7 differences between them of over 0.2 eV (0.61 on average) were 25% off, and 100% had the right sign. So rev-vdW-DF2 missed our pass mark (0.2 eV and 25%, with differences under 50% off and 85% right in sign). Trends between faces are barely tested. No measured case had a halogen, a precursor or a large ligand, or was on Mo or a compound."], "members": [{"member": "Cu(111)", "rev-vdW-DF2": -0.81, "r²SCAN+rVV10": -1.36, "optB88-vdW": -0.77, "RPBE": 1.03}, {"member": "Rh(100)", "rev-vdW-DF2": -3.73, "r²SCAN+rVV10": -4.33, "optB88-vdW": -3.57, "RPBE": -1.55}, {"member": "θ-CuAl₂(101)", "note": "It moves an atom of the slab by 0.83 Å, so it doesn't simply lie on the face as that was cut.", "rev-vdW-DF2": -1.12, "r²SCAN+rVV10": -1.3, "optB88-vdW": -1.07, "RPBE": 0.31}], "agreement": {"margin": 0.05, "all methods but RPBE": {"on_each_member's_sign": {"agree": 3, "disagree": 0}, "on_each_pair's_order": {"agree": 2, "disagree": 1}}, "all methods": {"on_each_member's_sign": {"agree": 1, "disagree": 2}, "on_each_pair's_order": {"agree": 2, "disagree": 1}}, "r²SCAN+rVV10 against rev-vdW-DF2": {"on_each_member's_sign": {"agree": 3, "disagree": 0}, "on_each_pair's_order": {"agree": 2, "disagree": 1}, "mean_difference": -0.443, "mean_absolute_difference_as_percent_of_the_mean_size": 23.5, "mean_absolute_difference_in_changes_between_members_as_percent_of_their_mean_size": 14.4}, "optB88-vdW against rev-vdW-DF2": {"on_each_member's_sign": {"agree": 3, "disagree": 0}, "on_each_pair's_order": {"agree": 3, "disagree": 0}, "mean_difference": 0.0833, "mean_absolute_difference_as_percent_of_the_mean_size": 4.4, "mean_absolute_difference_in_changes_between_members_as_percent_of_their_mean_size": 4.1}, "RPBE against rev-vdW-DF2": {"on_each_member's_sign": {"agree": 1, "disagree": 2}, "on_each_pair's_order": {"agree": 3, "disagree": 0}, "mean_difference": 1.82, "mean_absolute_difference_as_percent_of_the_mean_size": 96.3, "mean_absolute_difference_in_changes_between_members_as_percent_of_their_mean_size": 25.7}}}]}